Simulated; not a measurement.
{"formula": "MgInVS4", "space_group": "Imma", "property": "band gap", "method": {"name": "HSE06, without phonons or spin–orbit coupling", "program": "dft", "known_error": "In our tests on 44 magnetic insulators of 3d metals, HSE06 missed the measured gap, mostly an edge of absorption, by 0.7 eV on average, and was usually too wide."}, "notes": ["Whether the gap is direct is judged in the zone of the magnetic cell, which is twice as large as the crystal's primitive cell and folds its bands.", "HSE06 can open a false gap in a magnetic chalcogenide, pnictide or intermetallic compound of V, Cr, Fe, Co or Ni that is really a metal, or make a real gap far too wide: in one of our tests three times the measured one.", "HSE06 with spin–orbit coupling isn't set up here for magnets.", "Spin–orbit coupling, which is left out, may change this gap.", "The remaining notes are on the crystal's structure and ground state.", "r²SCAN can choose the wrong magnetic order, or give one to a crystal that really has none."], "caution": "The crystal's structure or ground state is in some doubt; see the notes after the results.", "structure": {"cell": {"a": 7.277, "b": 7.46, "c": 10.784}, "sites": [["Mg", "4e", 0, 0.25, 0.6242], ["In", "4a", 0, 0, 0], ["V", "4c", 0.25, 0.25, 0.25], ["S", "8h", 0, 0.024, 0.246], ["S", "8i", 0.2435, 0.25, 0.0197]], "relaxed_in": "r²SCAN", "starting_structure": "a calculated one from the Alexandria database"}, "values": {"band_gap_eV": 1.75, "gap_type": "direct", "least_direct_gap_eV": 1.75, "band_gap_with_spin_orbit_eV": null}, "ground_state": {"method": "r²SCAN", "program": "dft", "energy_above_hull_meV_per_atom": 50, "band_gap_eV": 0.36, "magnetic_order": "antiferromagnetic"}, "notes_on_the_results": {"notes": ["The remaining notes are on the crystal's structure and ground state.", "The crystal's relaxation began in space group Imm2 with 14 atoms in the primitive cell, and ended within 0.03 Å of the higher symmetry of space group Imma.", "In its magnetic order, a distortion strains the crystal by up to 0.4% and shifts atoms by up to 0.02 Å, which is averaged out in the structure that is given."]}, "run_times": {"this_property": ["HSE06 single point with band energies (28 atoms, 15 k-points, bands at 5 k-points, spin-polarised): 1.9 min on 16 vCPUs (AMD EPYC)."]}}